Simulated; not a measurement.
{"formula": "Na2AlCrF8", "space_group": "Cmmm", "property": "relaxed structure and formation energy", "method": {"name": "r²SCAN+U (U = 1 eV on Cr)", "program": "dft", "known_error": "On oxides and halides with a U in our tests, it missed measured formation enthalpies by 0.03 eV per atom and volumes by 1% on average. Its competing phases and elements may have used any of our builds. Put on one zero, their energies agreed within 0.13 meV per atom in nine of ten, but about one magnetic run in fifty ended in another state."}, "notes": ["A learned potential took the relaxation's first steps, and DFT finished it. No distortion of lower symmetry was looked for, except any that an order of spins or orbitals brings, so the crystal may be unstable against one.", "The hull is built from a list of measured and predicted phases of these elements, in the same method. Most of those were relaxed by a learned potential and then loosely by DFT, which in a few left the potential's cell as it was.", "The energies of the metals with a U, and of O₂, F₂ and Cl₂, each have a shift that is fitted to measured formation enthalpies.", "In our tests on fluorides of Cr and Co, the method favoured the metal's higher valence by about 0.2 eV per metal atom, which bears on the energy above the hull.", "A label such as F1 counts that element's sites, in the structure's order.", "The formation energy is relative to bcc Na, fcc Al, Cr's fitted energy and F₂'s fitted energy.", "Our list of phases has no other structure of this formula, so none was compared.", "In our tests on five chlorides and bromides, the gap in r²SCAN with a U was up to 1.5 eV too narrow. We have tested no fluoride, whose gap may be several eV too narrow.", "r²SCAN+U can choose the wrong magnetic order, or give one to a crystal that really has none."], "caution": "Some of these results are doubtful; see the notes after them.", "values": {"formation_energy_eV_per_atom": -3.302, "energy_above_hull_meV_per_atom": 49, "band_gap_eV": 3.38, "gap_is_direct": false, "least_direct_gap_eV": 3.41, "density_g_per_cm3": 3.18, "volume_Å3_per_atom": 12.06, "magnetic_order": "ferromagnetic", "kind_of_order_is_decided_in_this_method": false, "net_moment_μB_per_formula_unit": 3.0, "dimensions_of_bonding": 3, "is_polar": false, "nearest_neighbours_Å": {"Al–F": 1.74, "Cr–F": 1.86, "Na–F": 2.18}, "neighbours": {"Na": "6 F (2 at 2.18, 2 at 2.21 and 2 at 2.34 Å) [NaF₆ octahedron, angles 86 to 98°]", "Al": "6 F (2 at 1.74 and 4 at 1.88 Å) [AlF₆ octahedron, angles 80 to 100°]", "Cr": "6 F (2 at 1.86 and 4 at 1.97 Å) [CrF₆ octahedron, angles 76 to 104°]", "F1": "1 Al at 1.74 Å and 2 Na at 2.21 Å", "F2": "1 Cr at 1.86 Å and 2 Na at 2.18 Å", "F3": "1 Al at 1.88 Å, 1 Cr at 1.97 Å (Al–F–Cr 102°) and 1 Na at 2.34 Å"}, "shortest_distances_of_other_pairs_Å": {"Na–Na": 2.91, "Al–Cr": 2.99, "Na–Al": 3.71, "Na–Cr": 3.74}, "lowest_mixture_of_other_formulas": [{"formula": "NaCrF4", "space_group": "P2_1/c", "share_of_atoms": 0.5, "formation_energy_eV_per_atom": -3.074, "structure_is_from": "the Materials Project"}, {"formula": "Na5Al3F14", "space_group": "P4/mnc", "share_of_atoms": 0.367, "formation_energy_eV_per_atom": -3.534, "structure_is_from": "the Materials Project"}, {"formula": "AlF3", "space_group": "R-3c", "share_of_atoms": 0.133, "formation_energy_eV_per_atom": -3.886, "structure_is_from": "the Materials Project"}], "energy_above_that_mixture_meV_per_atom": 49}, "structure": {"cell": {"a": 6.819, "b": 7.093, "c": 5.982}, "sites": [["Na", "4k", 0, 0, 0.2433], ["Al", "2b", 0.5, 0, 0], ["Cr", "2c", 0.5, 0, 0.5], ["F", "4g", 0.2441, 0, 0], ["F", "4h", 0.2271, 0, 0.5], ["F", "8n", 0, 0.3295, 0.2398]], "relaxed_in": "r²SCAN+U (U = 1 eV on Cr)", "before_relaxation": {"source": "a calculated one from the Alexandria database", "space_group": "Cmmm", "cell": {"a": 6.919, "b": 7.297, "c": 6.101}, "sites": [["Na", "4k", 0, 0, 0.243], ["Al", "2b", 0.5, 0, 0], ["Cr", "2c", 0.5, 0, 0.5], ["F", "4g", 0.245, 0, 0], ["F", "4h", 0.2261, 0, 0.5], ["F", "8n", 0, 0.3318, 0.2387]]}}, "notes_on_the_results": {"notes": ["Another state ties with parallel spins, which are shown by convention.", "The lowest orders that were compared lie within 1 meV per magnetic atom of each other, so in this method the crystal would order only below about 10 K, if at all, unless other pairs of spins couple more strongly.", "Through its 6 F, Na shares edges with 2 Na, and corners with 4 Al and 4 Cr. Through its 6 F, Al shares edges with 2 Cr, and corners with 8 Na. Through its 6 F, Cr shares edges with 2 Al, and corners with 8 Na.", "The magnetic order is undecided, since the lowest states are too close to rank with confidence.", "The gap depends on the order: in r²SCAN+U and on the same k-points, another state, with opposed spins and no net moment, has a gap that is 0.11 eV wider.", "Occupations of the d shells' natural orbitals, out of 1 for each spin, with U = 1 eV on Cr: Cr, majority 0.98 × 2, 0.97, 0.26, 0.21 and minority 0.21, 0.17, 0.10, 0.09, 0.05.", "The band gap is indirect, from the zone-boundary point k = (0, 1, 0) to a point near k = (0.07, 0.36, 0.5). Both edges of the gap belong to the majority spin. The least direct gap within one spin lies at a point near k = (0, 0.55, 0.5). Here k is in the reciprocal axes of the conventional cell."]}, "run_times": {"relaxation_and_ground_state": ["The learned potential PET-OMat, first guess at the structure, which DFT may not use (12 atoms): 6 s on 4 vCPUs (AMD EPYC).", "r²SCAN+U single point, 10 runs: from 6 s (12 atoms, 72 k-points, light settings) to 30 s (12 atoms, 256 k-points, spin-polarised) on 4 vCPUs (Intel Xeon), summing to 2.6 min.", "r²SCAN+U single point (24 atoms, 128 k-points, spin-polarised): 12 s on 16 vCPUs (Intel Xeon).", "r²SCAN+U relaxation (12 atoms, 72 k-points, spin-polarised, 6 steps): 7 s on 16 vCPUs (Intel Xeon).", "r²SCAN+U single point with band energies, 2 runs (12 atoms, 256 k-points, spin-polarised): 9 s (bands at 38 k-points) and 12 s (bands at 92 k-points) on 16 vCPUs (Intel Xeon).", "Together these used 22 vCPU-minutes."]}}